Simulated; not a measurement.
{"formula": "Y6GeTe3S2", "space_group": "C2/m", "property": "relaxed structure and formation energy", "method": {"name": "r²SCAN+rVV10", "program": "dft"}, "notes": ["A learned potential took the relaxation's first steps, and DFT finished it. No distortion of lower symmetry was looked for, except any that an order of spins or orbitals brings, so the crystal may be unstable against one.", "The values with spin–orbit coupling rest on a further run, with no atom moved. All the others leave it out.", "The hull is built from a list of measured and predicted phases of these elements, in the same method. Most of those were relaxed by a learned potential and then loosely by DFT, which in a few left the potential's cell as it was.", "In our tests the cohesive energies of 22 transition metals missed by 0.4 eV per atom on average, and a compound carries its elements' errors in proportion.", "The states at the Fermi level are averaged over about 0.1 eV.", "A label such as Y1 counts that element's sites, in the structure's order.", "Our list of phases has no other structure of this formula, so none was compared."], "values": {"formation_energy_eV_per_atom": -1.794, "energy_above_hull_meV_per_atom": 17, "cohesive_energy_eV_per_atom": 5.44, "band_gap_eV": 0.0, "states_at_fermi_level_per_eV_per_atom": 0.38, "unenhanced_sommerfeld_coefficient_mJ_per_K2_per_mol_of_atoms": 0.89, "density_g_per_cm3": 5.69, "volume_Å3_per_atom": 25.61, "magnetic_order": "none", "formation_energy_with_spin_orbit_eV_per_atom": -1.79, "band_gap_with_spin_orbit_eV": 0.0, "states_at_fermi_level_with_spin_orbit_per_eV_per_atom": 0.38, "dimensions_of_bonding": 3, "is_polar": false, "nearest_neighbours_Å": {"Y–S": 2.79, "Y–Ge": 2.8, "Y–Te": 3.11}, "neighbours": {"Y1": "2 S at 2.79 Å, 1 Ge at 2.80 Å and 3 Te (1 at 3.11 and 2 at 3.12 Å)", "Y2": "2 S at 2.80 Å, 1 Ge at 2.81 Å and 3 Te (1 at 3.11 and 2 at 3.12 Å)", "Ge": "6 Y (2 at 2.80 and 4 at 2.81 Å) [octahedron, angles 85 to 95°]", "Te1": "6 Y (2 at 3.11 and 4 at 3.12 Å)", "Te2": "6 Y (2 at 3.11 and 4 at 3.12 Å)", "S": "6 Y (2 at 2.79 and 4 at 2.80 Å)"}, "shortest_distances_of_other_pairs_Å": {"Y–Y": 3.78}, "lowest_mixture_of_other_formulas": [{"formula": "Y2TeS", "space_group": "P6_3/mmc", "share_of_atoms": 0.467, "formation_energy_eV_per_atom": -1.982, "structure_is_by_analogy": true}, {"formula": "Y3GeTe2", "space_group": "C2/m", "share_of_atoms": 0.4, "formation_energy_eV_per_atom": -1.526, "structure_is_by_analogy": true}, {"formula": "Y4GeS3", "space_group": "I4/mmm", "share_of_atoms": 0.133, "formation_energy_eV_per_atom": -2.073, "structure_is_by_analogy": true}], "energy_above_that_mixture_meV_per_atom": 17}, "structure": {"cell": {"a": 7.121, "b": 12.331, "c": 7.39, "beta": 108.7}, "sites": [["Y", "4i", 0.2642, 0, 0.7888], ["Y", "8j", 0.2379, 0.1671, 0.2122], ["Ge", "2a", 0, 0, 0], ["Te", "2d", 0, 0.5, 0.5], ["Te", "4h", 0, 0.1662, 0.5], ["S", "4g", 0, 0.3332, 0]], "relaxed_in": "r²SCAN+rVV10", "before_relaxation": {"source": "a calculated one from the Alexandria database", "space_group": "C2/m", "cell": {"a": 7.15, "b": 12.372, "c": 7.458, "beta": 108.58}, "sites": [["Y", "4i", 0.2657, 0, 0.7901], ["Y", "8j", 0.2379, 0.1677, 0.2112], ["Ge", "2a", 0, 0, 0], ["Te", "2d", 0, 0.5, 0.5], ["Te", "4h", 0, 0.1656, 0.5], ["S", "4g", 0, 0.3331, 0]]}}, "notes_on_the_results": {"notes": ["Through its 3 Te and 2 S, each Y shares edges with 8 Y, and corners with 9 Y (Y–S/Te–Y 83 to 180°). That count leaves out Ge.", "The formation energy is relative to hcp Y (ferromagnetic in r²SCAN+rVV10, unlike the real metal; the moments lower that metal by about 40 meV per Y atom), diamond Ge, trigonal Te and orthorhombic S₈.", "No lower state came from starting with parallel spins."], "on_the_method": {"known_error": "On compounds with a large volume per atom in our tests, it missed measured formation enthalpies by 0.06 eV per atom and volumes by 1.7% on average. Its competing phases and elements may have used any of our builds. Put on one zero, their energies agreed within 0.13 meV per atom in nine of ten, but about one magnetic run in fifty ended in another state."}}, "run_times": {"relaxation_and_ground_state": ["The learned potential PET-MAD, first guess at the structure, which DFT may not use (12 atoms): 14 s on 4 vCPUs (Intel Xeon).", "r²SCAN+rVV10 single point (12 atoms, 32 k-points, spin-polarised): 34 s on 4 vCPUs (AMD EPYC).", "r²SCAN+rVV10 single point, 4 runs (12 atoms): from 7 s (5×5×5 k-mesh, light settings) to 17 s (288 k-points) on 16 vCPUs (AMD EPYC), summing to 45 s.", "r²SCAN+rVV10 relaxation (12 atoms, 135 k-points, 5 steps): 17 s on 16 vCPUs (AMD EPYC).", "r²SCAN+rVV10 single point with band energies (12 atoms, 160 k-points, bands at 241 k-points): 26 s on 16 vCPUs (AMD EPYC).", "r²SCAN+rVV10 single point with density of states (12 atoms, 63 k-points, 504-point k-mesh for the density of states): 20 s on 16 vCPUs (AMD EPYC).", "r²SCAN+rVV10+SOC single point with density of states (12 atoms, 63 k-points, 504-point k-mesh for the density of states): 46 s on 16 vCPUs (AMD EPYC).", "Together these used 44 vCPU-minutes."]}}